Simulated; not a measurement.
{"formula": "NdB4", "space_group": "P4/mbm", "property": "relaxed structure and ground state", "method": {"name": "PBE", "program": "our DFT code", "in_general": "The crystal is relaxed with density functional theory in our DFT code, a plane-wave PAW code, using PBE, a GGA functional, with spin. DFT starts from a learned potential's guess (PET-MAD or PET-OMat) where that lies near the starting structure, and from the starting structure too where the guess goes far. A few collinear magnetic orders are tried wherever a moment survives, and the relaxation keeps the starting symmetry unless such an order lowers it. All this is at 0 K, for perfectly ordered crystals, without zero-point energy, spin–orbit coupling, a Hubbard U or long-range dispersion forces.", "caveats": ["Holding 4f in the core can leave false steps in formation energy against La and Lu, which keep it in the valence. We haven't measured them in PBE. A frozen 4f shell overstates the lanthanides' contraction. In our r²SCAN tests against measured cells, insulators' volumes were typically 2% too large with Pr or Nd and 1 to 2% too small with Dy to Tm, against 0.5% too large with Y, La or Lu.", "Our PAW files hold the 4f electrons of Nd in the core, as those of a trivalent ion, so its 4f moments and levels are left out unless a method treats that shell by name."]}, "notes": ["Nd is calculated as trivalent, with its 4f electrons held in the core, so their moment and levels are left out. Its PAW file is pslibrary's, regenerated by Quantum ESPRESSO 7.5's atomic code with an added f projector that was set by agreement with VASP.", "Holding 4f in the core can leave false steps in formation energy against La and Lu, which keep it in the valence. We haven't measured them in PBE. A frozen 4f shell overstates the lanthanides' contraction. In our r²SCAN tests against measured cells, insulators' volumes were typically 2% too large with Pr or Nd and 1 to 2% too small with Dy to Tm, against 0.5% too large with Y, La or Lu."], "structure": {"cell": {"a": 7.237, "c": 4.121}, "sites": [["Nd", "4g", 0.1828, 0.6828, 0], ["B", "4e", 0, 0, 0.205], ["B", "4h", 0.412, 0.912, 0.5], ["B", "8j", 0.0389, 0.1742, 0.5]], "relaxed_in": "PBE", "starting_structure": "a measured one from the Crystallography Open Database", "before_relaxation": {"space_group": "P4/mbm", "cell": {"a": 7.178, "c": 4.1}, "sites": [["Nd", "4g", 0.1831, 0.6831, 0], ["B", "4e", 0, 0, 0.2053], ["B", "4h", 0.4114, 0.9114, 0.5], ["B", "8j", 0.0392, 0.1749, 0.5]]}}, "values": {"volume_Å3_per_atom": 10.79, "density_g_per_cm3": 5.77, "formation_energy_eV_per_atom": -0.558, "band_gap_eV": 0.0, "magnetic_order_without_4f_moments": "none"}, "measured": ["Measured at an unlisted temperature: a = 7.178 Å and c = 4.100 Å (Journal of Alloys and Compounds 316, 4, 2001; COD 1511491). The relaxed volume is 2.2% larger. In the measured cell, the relaxed fractional coordinates put every atom within 0.01 Å of its measured place."], "notes_on_the_results": {"notes": ["Relaxed NdB₄: space group P4/mbm, 20 atoms in the primitive cell, 10.79 Å³ per atom, 5.77 g/cm³", "Neighbours: Nd has 18 B at 2.78 to 3.12 Å and 5 Nd (1 at 3.74 and 4 at 3.75 Å). B1 has 5 B (1 at 1.69 and 4 at 1.77 Å) and 4 Nd at 2.78 Å. B2 has 3 B (2 at 1.76 and 1 at 1.80 Å) and 6 Nd (4 at 2.93 and 2 at 3.12 Å). B3 has 5 B (1 at 1.76, 2 at 1.77 and 2 at 1.83 Å) and 4 Nd (2 at 2.81 and 2 at 2.88 Å).", "Formation energy: −0.558 eV per atom, from double hcp Nd (space group P6_3/mmc) and α-rhombohedral B (space group R-3m).", "Magnetism: no moments survive from a start with parallel spins. Nd's 4f moment is left out, since its 4f electrons are held in the core.", "Band gap (PBE): none, so it is a metal. Its electrons could fill whole bands, but these overlap the next by at least 0.78 eV. The density of states at the Fermi level, averaged over about 0.1 eV, is 0.10 per eV per atom."]}, "run_times": {"this_calculation": ["The learned potential PET-OMat, first guess at the structure, which DFT may not use (20 atoms): 8 s on 4 vCPUs (AMD EPYC).", "Our DFT code, PBE single point, 4 runs (20 atoms): from 3 s (160 k-points, light settings) to 8 s (48 k-points, spin-polarised) on 4 vCPUs (AMD EPYC), summing to 24 s.", "Our DFT code, PBE relaxation (20 atoms, 180 k-points, 6 steps): 8 s on 16 vCPUs (AMD EPYC).", "Our DFT code, PBE single point with band energies (20 atoms, 192 k-points, bands at 128 k-points): 4 s on 16 vCPUs (AMD EPYC).", "Together these used 5.3 vCPU-minutes."]}}